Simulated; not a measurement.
{"property": "hyperfine couplings of a paramagnetic defect, as ESR and ENDOR would see them", "host": "α-Al₂O₃", "formula": "Al2O3", "defect": "Zr on a site of Al next to an interstitial H", "symbol": "Zr_Al–H_i", "charge": 1, "spin_S": "1/2", "method": "Every coupling is calculated by DFT, and not measured, in the plane-wave PAW program VASP 6.6.1 (a patched build), with the tensors as in Szász, Hornos, Marsman and Gali (Phys. Rev. B 88, 075202). Each is under its method's name: the screened hybrid HSE06; DD-PBE0, an unscreened hybrid with a share of 1/ε∞ = 0.322 of exact exchange (with ε∞ from r²SCAN in our DFT code); the meta-GGA r²SCAN; or the GGA PBEsol. With less exact exchange a trapped carrier tends to spread further. The cell has 190 sites, on r²SCAN's lattice from our DFT code, with the Γ point alone, a cutoff of 400 eV and the PAW files Al_GW, H, O and Zr_sv_GW. The starting structure and the spin came from an earlier search over sites, shapes and spins, in r²SCAN and HSE06 in our DFT code. HSE06 relaxed it at that spin, aiming at forces under 0.05 eV/Å. Each method was then made self-consistent at that one structure and spin, from HSE06's orbitals. The contact term includes VASP's perturbative term for the core's polarisation at O, which VASP finds with a GGA's potential in every method. It leaves out the frozen core's polarisation at Al and Zr. The calculation is scalar-relativistic, with no spin–orbit coupling, and so has no g shift and no orbital term. It has no vibrations either. Nuclear spins, moments and abundances are from EasySpin's table, after Stone (IAEA INDC(NDS)-0658 and 0650).", "lab_check": "For nuclei other than transition-metal guests' own, the method passed its check against 73 measured couplings of 45 centres: HSE06's median error in a coupling's size was 7%, with 65 within 30%. DD-PBE0's was 7%, r²SCAN's 10% and PBEsol's 19%. HSE06's median error in 16 measured quadrupole couplings' sizes was 8%, and 58 of 71 centres had the point group of their source's model. Signs weren't checked, and many of the measured values were read from abstracts or from others' tables. Another 8 measured centres have no finished calculation.", "known_error": "In tests in HSE06 on a few centres, the largest coupling of the atom with the most spin changed by up to 7% in a cell twice as large (5 centres, in SiC, AlN, Si₃N₄ and HfO₂), by up to 3% with a higher cutoff and finer grids (9 centres), and by under 1% when relaxed further (10). In the first two of those tests, weaker couplings changed by up to 11% and 6%. All of those were at the Γ point. For five more centres in smaller cells of InGaZnO₄, In₂O₃ and ZnO, three of them at a mean-value point, the higher cutoff and finer grids changed none by over 4%. In narrower gaps the spin reaches further, and the errors are larger: for Se⁺ in Si, in PBEsol, 512 sites on a mesh changed the nearest Si's coupling by about 20%, and a weaker one by over a factor of two. Each PAW file was tested on a few small radicals or free ions, against all-electron X2C in PySCF in the same functional, with the coupling's operator by our own code. Each isotope below has VASP's error in a for the worst test with s-like spin, and for the worst with pure p or d spin, whose a comes from polarisation alone, where there was such a test. Those errors are percentages of the all-electron HSE06 value, and a positive one lies on the side away from zero. With p or d spin, much of r²SCAN's and PBEsol's difference from HSE06 in a is this error in the core's treatment, so b and the atoms' spins compare the functionals more fairly. The field gradients weren't tested in that way. Quadrupole couplings of B, Zn, Ga, Ge and In may be somewhat off. Searching 61 defects again, with three times the random moves, found a lower state at 7 of their 183 stable charges (4%).", "definitions": "Couplings are for H = S·A·I, with the state's whole spin S, and include the sign of the isotope's magnetic moment. The isotropic part a is the contact term. The axial part b is half of the dipolar principal value of largest size, so an axial tensor has a + 2b along its axis and a − b across it. At g = 2, 28.0 MHz splits a line by 1 mT. Vzz is the electric field gradient's principal value of largest size, and η is |Vxx − Vyy|/|Vzz|. In the methods other than HSE06, b and Vzz are from the principal values whose axes lie nearest to HSE06's. An atom's spin is the net spin, in electrons, of all the space that is nearer to it than to any other atom, so a vacancy's is shared among its neighbours. The parts by angular momentum are those within its PAW sphere, which misses much of a diffuse orbital and can take in some of a neighbour's. Places are in Å from the defect's middle. They and the axes are in the Cartesian frame of the primitive cell below. A small v is a vacancy.", "notes": ["In the search this charge was never the lowest, at any Fermi level in the gap, so it would be seen only out of equilibrium, as after light or irradiation.", "The quadrupole coupling of Al may be somewhat too small, through its PAW file.", "A small a of Zr is rough, and wasn't used in finding the point group. The couplings were calculated with VASP's fine grid doubled. "], "structure_in_HSE06": {"in_words": "One H lies between the sites, with 1 O at 1.59 Å and 1 Zr at 1.93 Å. One Zr lies on a 6-fold site of Al, with 1 H at 1.93 Å and 6 O at 1.99 to 2.14 Å. Those two atoms are 1.93 Å apart.", "atoms_as_element_x_y_z_spin": ["H 0.19 -0.02 -0.95 0.54", "Zr -0.19 0.02 0.95 0.11", "O 1.45 -0.06 -1.92 0.16", "Al -0.23 0.03 -2.84 0.00", "O -2.04 0.13 0.20 0.01", "O 0.83 1.60 0.24 0.04", "O 0.66 -1.65 0.23 0.04", "O -1.12 -1.37 -1.93 0.03", "O -0.91 -1.31 2.45 0.01", "O 1.32 0.06 2.45 0.00", "O -0.99 1.31 2.45 0.01", "O -0.94 1.51 -1.93 0.03", "Al 2.27 -1.40 -0.64 0.00", "Al 2.23 1.46 -1.09 0.00"]}, "spin_on_all_atoms_by_element": {"HSE06": {"Al": 0.01, "H": 0.54, "O": 0.34, "Zr": 0.11}, "DD-PBE0": {"Al": 0.01, "H": 0.55, "O": 0.34, "Zr": 0.11}, "r²SCAN": {"Al": 0.01, "H": 0.53, "O": 0.35, "Zr": 0.11}, "PBEsol": {"Al": 0.02, "H": 0.49, "O": 0.37, "Zr": 0.12}}, "isotopes": {"¹H": {"I": "1/2", "γ/2π_MHz/T": 42.577, "natural_abundance_percent": 99.9885, "tests_on_radicals": {"with s-like spin": {"all_electron_a_in_HSE06_MHz": 1440, "VASP's_error_percent": {"HSE06": 0, "r²SCAN": 1, "PBEsol": 0}}}}, "⁹¹Zr": {"I": "5/2", "γ/2π_MHz/T": -3.975, "Q_barn": -0.176, "natural_abundance_percent": 11.22, "tests_on_radicals": {"with pure d spin": {"all_electron_a_in_HSE06_MHz": 241, "VASP's_error_percent": {"HSE06": 16, "r²SCAN": 58}}, "with s-like spin": {"all_electron_a_in_HSE06_MHz": -255, "VASP's_error_percent": {"HSE06": -12, "r²SCAN": -9, "PBEsol": -10}}, "VASP's_error_in_b_in_HSE06_percent": 0}}, "¹⁷O": {"I": "5/2", "γ/2π_MHz/T": -5.774, "Q_barn": -0.0256, "natural_abundance_percent": 0.038, "tests_on_radicals": {"with s-like spin": {"all_electron_a_in_HSE06_MHz": -275, "VASP's_error_percent": {"HSE06": 3, "r²SCAN": 15, "PBEsol": 6}}, "with pure p spin": {"all_electron_a_in_HSE06_MHz": -58.8, "VASP's_error_percent": {"HSE06": 5, "r²SCAN": 69, "PBEsol": 19}}, "VASP's_error_in_b_in_HSE06_percent": 2}}, "²⁷Al": {"I": "5/2", "γ/2π_MHz/T": 11.103, "Q_barn": 0.1466, "natural_abundance_percent": 100.0, "tests_on_radicals": {"with s-like spin": {"all_electron_a_in_HSE06_MHz": 640, "VASP's_error_percent": {"HSE06": -1, "r²SCAN": -5, "PBEsol": 0}}, "with pure p spin": {"all_electron_a_in_HSE06_MHz": -118, "VASP's_error_percent": {"HSE06": 4, "r²SCAN": 11, "PBEsol": -4}}, "VASP's_error_in_b_in_HSE06_percent": 0}}}, "about_the_shells": "No symmetry was imposed on the runs. The approximate point group has those of the crystal's operations that keep the nearby atoms within 0.07 Å (0.2 Å in a flexible network, if its bonds match), and the main spins and their couplings within 15%, in HSE06 or on a mesh if one was run. Spins and tensors are averaged over it, since the supercell and its k-point often have less symmetry than the defect. Where they split like nuclei by more than that, the group found is too low. A shell is the nuclei of one element that lie about as far from the defect's middle and whose principal values match within about 5% of the largest, by symmetry or by chance. Its values are their mean, and its place, neighbours and axis are those of one of them. Only the defect's own atoms, those with the most spin and the most strongly coupled are given, and none that lies nearly as close to the defect's image in the next cell. The values are for one frozen structure, whose spin can be gathered on fewer atoms than ESR finds. A real centre that hops or tunnels between like distortions shows their average, and one on another of the host's sites may differ.", "approximate_point_group": "C1", "shells": [{"nucleus": "¹H", "count": 1, "role": "the defect's own and the one with the most spin in HSE06", "place_Å": "0.19 -0.02 -0.95", "neighbours": "1 O at 1.59 Å and 1 Zr at 1.93 Å", "spin_on_each_atom": {"HSE06": 0.537, "DD-PBE0": 0.548, "r²SCAN": 0.526, "PBEsol": 0.489}, "spin_in_its_sphere_in_HSE06": {"s": 0.269, "p": 0.006}, "isotropic_a_MHz": {"HSE06": 1039, "DD-PBE0": 1062, "r²SCAN": 1055, "PBEsol": 914}, "axial_b_MHz": {"HSE06": 12.7, "DD-PBE0": 12.8, "r²SCAN": 12.7, "PBEsol": 12.4}, "principal_values_in_HSE06_MHz": [1064, 1029, 1024], "axis_of_b_in_HSE06": "-0.28 0.03 0.96"}, {"nucleus": "⁹¹Zr", "count": 1, "role": "the defect's own", "place_Å": "-0.19 0.02 0.95", "from_the_nearest_atom_with_the_most_spin_Å": 1.93, "neighbours": "1 H at 1.93 Å and 6 O at 1.99 to 2.14 Å", "spin_on_each_atom": {"HSE06": 0.111, "DD-PBE0": 0.108, "r²SCAN": 0.112, "PBEsol": 0.124}, "spin_in_its_sphere_in_HSE06": {"s": 0.018, "p": 0.01, "d": 0.101, "f": 0.003}, "isotropic_a_MHz": {"HSE06": -57.7, "DD-PBE0": -59.7, "r²SCAN": -58.3, "PBEsol": -43.9}, "axial_b_MHz": {"HSE06": -20.4, "DD-PBE0": -20.4, "r²SCAN": -19.8, "PBEsol": -20.8}, "principal_values_in_HSE06_MHz": [-98.5, -39.2, -35.6], "axis_of_b_in_HSE06": "-0.10 0.00 1.00", "quadrupole_coupling_eQVzz/h_MHz": {"HSE06": -4.57, "DD-PBE0": -5.03, "r²SCAN": -4.75, "PBEsol": -3.41}, "η_in_HSE06": 0.28}, {"nucleus": "¹⁷O", "count": 1, "place_Å": "1.45 -0.06 -1.92", "from_the_nearest_atom_with_the_most_spin_Å": 1.59, "neighbours": "1 H at 1.59 Å and 4 Al at 1.90 to 2.04 Å", "spin_on_each_atom": {"HSE06": 0.158, "DD-PBE0": 0.159, "r²SCAN": 0.162, "PBEsol": 0.15}, "spin_in_its_sphere_in_HSE06": {"s": 0.011, "p": 0.129}, "isotropic_a_MHz": {"HSE06": -91.2, "DD-PBE0": -95.9, "r²SCAN": -97.1, "PBEsol": -75.1}, "core's_part_of_a_in_HSE06_MHz": 21.5, "axial_b_MHz": {"HSE06": -27.0, "DD-PBE0": -27.2, "r²SCAN": -27.7, "PBEsol": -24.8}, "principal_values_in_HSE06_MHz": [-145, -64.3, -64.1], "axis_of_b_in_HSE06": "0.79 0.04 -0.61", "quadrupole_coupling_eQVzz/h_MHz": {"HSE06": 1.66, "DD-PBE0": 1.65, "r²SCAN": 1.66, "PBEsol": 1.57}, "η_in_HSE06": 0.55}, {"nucleus": "¹⁷O", "count": 1, "place_Å": "-1.12 -1.37 -1.93", "from_the_nearest_atom_with_the_most_spin_Å": 2.12, "neighbours": "4 Al at 1.88 to 2.00 Å and 1 H at 2.12 Å", "spin_on_each_atom": {"HSE06": 0.033, "DD-PBE0": 0.032, "r²SCAN": 0.034, "PBEsol": 0.037}, "spin_in_its_sphere_in_HSE06": {"s": 0.002, "p": 0.027}, "isotropic_a_MHz": {"HSE06": -18.1, "DD-PBE0": -18.9, "r²SCAN": -19.6, "PBEsol": -15.6}, "core's_part_of_a_in_HSE06_MHz": 4.56, "axial_b_MHz": {"HSE06": -6.17, "DD-PBE0": -6.14, "r²SCAN": -6.43, "PBEsol": -6.38}, "principal_values_in_HSE06_MHz": [-30.5, -12.0, -11.9], "axis_of_b_in_HSE06": "0.45 0.71 0.55", "quadrupole_coupling_eQVzz/h_MHz": {"HSE06": 2.23, "DD-PBE0": 2.24, "r²SCAN": 2.13, "PBEsol": 2.04}, "η_in_HSE06": 0.49}, {"nucleus": "¹⁷O", "count": 1, "place_Å": "-0.94 1.51 -1.93", "from_the_nearest_atom_with_the_most_spin_Å": 2.15, "neighbours": "4 Al at 1.88 to 1.99 Å and 1 H at 2.15 Å", "spin_on_each_atom": {"HSE06": 0.031, "DD-PBE0": 0.031, "r²SCAN": 0.032, "PBEsol": 0.035}, "spin_in_its_sphere_in_HSE06": {"s": 0.002, "p": 0.026}, "isotropic_a_MHz": {"HSE06": -16.9, "DD-PBE0": -17.6, "r²SCAN": -18.3, "PBEsol": -14.5}, "core's_part_of_a_in_HSE06_MHz": 4.37, "axial_b_MHz": {"HSE06": -5.92, "DD-PBE0": -5.88, "r²SCAN": -6.16, "PBEsol": -6.15}, "principal_values_in_HSE06_MHz": [-28.7, -11.0, -10.9], "axis_of_b_in_HSE06": "-0.47 0.69 -0.55", "quadrupole_coupling_eQVzz/h_MHz": {"HSE06": 2.11, "DD-PBE0": 2.13, "r²SCAN": 2.02, "PBEsol": 1.9}, "η_in_HSE06": 0.47}, {"nucleus": "¹⁷O", "count": 2, "place_Å": "0.66 -1.65 0.23", "from_the_nearest_atom_with_the_most_spin_Å": 2.07, "neighbours": "3 Al at 1.85 to 1.98 Å, 1 Zr at 2.01 Å and 1 H at 2.07 Å", "spin_on_each_atom": {"HSE06": 0.037, "DD-PBE0": 0.036, "r²SCAN": 0.037, "PBEsol": 0.041}, "spin_in_its_sphere_in_HSE06": {"s": 0.001, "p": 0.029}, "isotropic_a_MHz": {"HSE06": -7.1, "DD-PBE0": -7.9, "r²SCAN": -9.66, "PBEsol": -3.86}, "core's_part_of_a_in_HSE06_MHz": 5.1, "axial_b_MHz": {"HSE06": -7.17, "DD-PBE0": -7.13, "r²SCAN": -7.24, "PBEsol": -7.34}, "principal_values_in_HSE06_MHz": [-21.4, 0.13, 0.02], "axis_of_b_in_HSE06": "0.21 -0.57 0.79", "quadrupole_coupling_eQVzz/h_MHz": {"HSE06": 2.38, "DD-PBE0": 2.39, "r²SCAN": 2.4, "PBEsol": 2.29}, "η_in_HSE06": 0.89}, {"nucleus": "²⁷Al", "count": 1, "place_Å": "-0.23 0.03 -2.84", "from_the_nearest_atom_with_the_most_spin_Å": 1.95, "neighbours": "6 O at 1.88 to 1.94 Å and 1 H at 1.95 Å", "spin_on_each_atom": {"HSE06": -0.004, "DD-PBE0": -0.004, "r²SCAN": -0.004, "PBEsol": -0.001}, "spin_in_its_sphere_in_HSE06": {"s": -0.002, "p": -0.003}, "isotropic_a_MHz": {"HSE06": -14.2, "DD-PBE0": -15.3, "r²SCAN": -13.3, "PBEsol": -8.52}, "axial_b_MHz": {"HSE06": 0.71, "DD-PBE0": 0.71, "r²SCAN": 0.62, "PBEsol": 0.85}, "principal_values_in_HSE06_MHz": [-15.0, -14.8, -12.8], "axis_of_b_in_HSE06": "0.06 0.00 1.00", "quadrupole_coupling_eQVzz/h_MHz": {"HSE06": 1.16, "DD-PBE0": 1.15, "r²SCAN": 1.15, "PBEsol": 1.18}, "η_in_HSE06": 0.32}, {"nucleus": "²⁷Al", "count": 1, "place_Å": "2.19 -1.38 -3.29", "from_the_nearest_atom_with_the_most_spin_Å": 3.36, "neighbours": "6 O at 1.83 to 2.04 Å", "spin_on_each_atom": {"HSE06": 0.005, "DD-PBE0": 0.005, "r²SCAN": 0.005, "PBEsol": 0.006}, "spin_in_its_sphere_in_HSE06": {"s": 0.001, "p": 0.002, "d": 0.001}, "isotropic_a_MHz": {"HSE06": 8.41, "DD-PBE0": 7.79, "r²SCAN": 9.16, "PBEsol": 11.4}, "axial_b_MHz": {"HSE06": 1.43, "DD-PBE0": 1.4, "r²SCAN": 1.45, "PBEsol": 1.49}, "principal_values_in_HSE06_MHz": [11.3, 7.06, 6.9], "axis_of_b_in_HSE06": "-0.32 0.69 0.65", "quadrupole_coupling_eQVzz/h_MHz": {"HSE06": 3.47, "DD-PBE0": 3.5, "r²SCAN": 3.31, "PBEsol": 3.32}, "η_in_HSE06": 0.39}], "agreement_between_methods": {"about": "Each is against HSE06. The overlap is 1 − Σ|s − s′|/Σ(|s| + |s′|) over all atoms, and is 1 where their spins are the same. The counts and the mean are over the shells above that have a principal value of 5 MHz or more in HSE06, and the mean is of the changes' sizes, in the principal value whose axis lies nearest to that of HSE06's largest.", "DD-PBE0": {"overlap_of_the_atoms'_spins": 0.99, "shells_with_the_same_sign_of_a": "8 of 8", "same_strongest_shell": true, "mean_change_in_the_largest_principal_value_percent": 4}, "r²SCAN": {"overlap_of_the_atoms'_spins": 0.99, "shells_with_the_same_sign_of_a": "8 of 8", "same_strongest_shell": true, "mean_change_in_the_largest_principal_value_percent": 6}, "PBEsol": {"overlap_of_the_atoms'_spins": 0.94, "shells_with_the_same_sign_of_a": "8 of 8", "same_strongest_shell": true, "mean_change_in_the_largest_principal_value_percent": 16}}, "host_crystal": {"space_group": "R-3c", "primitive_cell_Å": ["-4.7596 0.0000 0.0000", "2.3798 -4.1219 0.0000", "-2.3798 1.3740 4.3321"], "supercell_matrix": [[-2, -3, -1], [0, 2, -1], [3, 0, -1]], "nearest_image_Å": 12.7}, "run_times": ["a rough start in PBEsol or PBEsol+U, an HSE06 relaxation, and the couplings in HSE06 and then in the three other methods, in VASP (191 atoms): 5,843 s on 16 vCPUs (AMD EPYC)."]}